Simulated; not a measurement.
{"formula": "GeB4O7", "space_group": "Pmn2_1", "property": "lattice thermal conductivity", "of": {"temperature_K": 600}, "method": {"name": "the phonons' Boltzmann equation with three-phonon, four-phonon and isotope scattering, and wave-like tunnelling between branches, on forces from r²SCAN", "program": "The DFT code, phono3py 4.13 and FourPhonon 1.3, with our own scripts for the force constants", "known_error": "In our test of r²SCAN near 300 K on 44 crystals that are bonded in three dimensions, it lay typically 13% above single crystals' measured values and 50% above polycrystals', and one in ten was off by a factor of 2."}, "notes": ["The crystal is taken as perfectly ordered, and any mixing of its elements on one kind of site, as in a solid solution, would usually lower the conductivity, and greatly if their masses differ widely.", "The conductivity is a mean over directions, for the perfect lattice as it is at 0 K, whether or not that survives to this temperature.", "The force constants were fitted to the forces in 70 randomly displaced supercells, with Born charges found by perturbation theory with r²SCAN.", "The strongest bonds set the cubic forces' share, which says little of a loosely held atom.", "The carriers' medians are weighted by the heat that each mode carries, and that of the free path needn't be the product of the other two. These medians follow whichever modes still carry the heat, so more scattering can raise them.", "Branches are counted from the lowest at each wavevector.", "The phonons' mesh has 243 wavevectors, and a listed mode's share of the heat is that of all its equivalent wavevectors together. The modes nearest Γ also stand for the longer waves that the mesh misses, so their shares, and those of the lowest frequencies, depend on the mesh.", "Tunnelling between branches is in the conductivity, and is left out of the shares of the heat and of the medians.", "Wavevectors q are in the reciprocal axes of the conventional cell.", "The remaining notes are on the crystal's structure and ground state.", "The gap in r²SCAN is typically 20 to 30% too narrow, by our tests."], "structure": {"cell": {"a": 10.705, "b": 4.404, "c": 4.212}, "sites": [["Ge", "2a", 0, 0.1745, 0], ["B", "4b", 0.1227, 0.6724, 0.3801], ["B", "4b", 0.2496, 0.8264, 0.8468], ["O", "2a", 0, 0.7861, 0.2727], ["O", "4b", 0.135, 0.3509, 0.2941], ["O", "4b", 0.1413, 0.7128, 0.7086], ["O", "4b", 0.2215, 0.8655, 0.2027]], "relaxed_in": "r²SCAN", "starting_structure": "a calculated one from the Alexandria database"}, "values": {"conductivity_W_per_m_K": 7.3, "conductivity_by_axis_W_per_m_K": {"a": 5.8, "b": 8.5, "c": 7.6}, "isotopically_pure_conductivity_W_per_m_K": 7.4, "conductivity_in_100_nm_grains_W_per_m_K": 5.4, "conductivity_by_axis_within_one_100_nm_grain_W_per_m_K": {"a": 4.4, "b": 6.0, "c": 5.7}, "frequency_below_which_heat_is_carried_in_100_nm_grains_cm-1": {"50%": 157, "90%": 616}, "percent_of_heat_by_the_lowest_three_branches_in_100_nm_grains": 43, "lattice_thermal_diffusivity_mm2_per_s": 1.8, "isochoric_heat_capacity_MJ_per_m3_K": 4.01, "heat_carriers": {"median_free_path_nm": 24, "median_speed_km_per_s": 4.5, "median_lifetime_ps": 5.6, "percent_of_heat_capacity_that_carries_half_the_heat": 0.44}, "frequency_below_which_heat_is_carried_cm-1": {"50%": 93, "90%": 547}, "percent_of_heat_by_frequency_cm-1": {"0 to 100": 54, "100 to 200": 13, "200 to 300": 10, "300 to 400": 8, "400 to 500": 4, "500 to 600": 4, "600 to 700": 3, "over 700": 5}, "percent_of_heat_by_branch": {"1": 25, "2": 21, "3": 12, "4": 3, "5": 2, "6": 0, "7 to 72": 35}, "modes_that_carry_the_most_heat": [{"branch": 1, "at": "q = (0, 1/9, 0)", "equivalent_wavevectors": 2, "frequency_cm-1": 44, "speed_km_per_s": 5.0, "lifetime_ps": 50, "percent_of_heat": 5.6}, {"branch": 3, "at": "q = (0, 1/9, 0)", "equivalent_wavevectors": 2, "frequency_cm-1": 76, "speed_km_per_s": 8.2, "lifetime_ps": 16, "percent_of_heat": 4.6}, {"branch": 2, "at": "q = (0, 0, 1/9)", "equivalent_wavevectors": 2, "frequency_cm-1": 49, "speed_km_per_s": 5.3, "lifetime_ps": 33, "percent_of_heat": 4.4}, {"branch": 1, "at": "q = (1/3, 0, 0)", "equivalent_wavevectors": 2, "frequency_cm-1": 58, "speed_km_per_s": 5.4, "lifetime_ps": 23, "percent_of_heat": 4.2}, {"branch": 2, "at": "q = (0, 1/9, 0)", "equivalent_wavevectors": 2, "frequency_cm-1": 49, "speed_km_per_s": 5.6, "lifetime_ps": 24, "percent_of_heat": 3.3}, {"branch": 3, "at": "q = (0, 0, 1/9)", "equivalent_wavevectors": 2, "frequency_cm-1": 80, "speed_km_per_s": 8.1, "lifetime_ps": 10, "percent_of_heat": 3.3}, {"branch": 1, "at": "q = (0, 0, 1/9)", "equivalent_wavevectors": 2, "frequency_cm-1": 46, "speed_km_per_s": 4.9, "lifetime_ps": 29, "percent_of_heat": 3.2}, {"branch": 1, "at": "q = (1/3, 1/9, 0)", "equivalent_wavevectors": 4, "frequency_cm-1": 70, "speed_km_per_s": 4.9, "lifetime_ps": 14, "percent_of_heat": 3.1}], "heat_capacity_weighted_anharmonic_linewidth_percent_of_frequency": 1.9, "cubic_forces_at_classical_thermal_displacements_percent_of_harmonic": 14, "four_phonon_percent_of_heat_carrying_phonons_scattering": 7, "tunnelling_percent_of_conductivity": 14}, "ground_state": {"method": "r²SCAN", "program": "dft", "energy_above_hull_meV_per_atom": 33, "magnetic_order": "none"}, "notes_on_the_results": {"notes": ["The conductivity would be 7% higher without four-phonon scattering, and unchanged in the relaxation-time approximation.", "Our own correction for the longest sound waves, which phono3py's mesh samples poorly, gives 16% of the conductivity.", "The grains' walls are taken to scatter every phonon. The conductivity in grains includes 1.0 W/(m K) of tunnelling, which was calculated again with the walls' scattering added to the modes' widths. The values by axis within one grain include tunnelling.", "Tunnelling isn't calculated again for the mean values without four-phonon scattering and with one isotope of each element, but is held at 1.0 W/(m K).", "By the fitted force constants, the lowest optical mode at Γ is 112 cm⁻¹, moving the atoms mostly along b, with 98% of its kinetic energy on Ge; and the lowest mode of the waves that double the cell, at q = (1/2, 0, 0), is 82 cm⁻¹, moving the atoms mostly along b, with 57% of its kinetic energy on Ge, 31% on O and 12% on B. A mode can be low because its atoms are heavy, so these shares needn't show which atom is held most loosely.", "A separate calculation of its harmonic spectrum, by frozen waves, found no imaginary mode at its own wavevectors."]}, "run_times": {"this_property": ["Drawing of randomly displaced supercells: 3 s on 4 vCPUs (Intel Xeon).", "r²SCAN single point, 70 runs: from 6 s (72 atoms, 2×2×2 k-mesh) to 26 s (120 atoms, 2×2×2 k-mesh) on 16 vCPUs (AMD EPYC), summing to 13 min.", "r²SCAN single point, 4 runs: from 12 s (72 atoms, 6 k-points) to 16 s (120 atoms, 2 k-points) on 4 vCPUs (AMD EPYC), summing to 57 s.", "r²SCAN DFPT permittivity and Born charges with their ground state (24 atoms, 60 k-points, further k-points of its own for the field's response): 13 s on 16 vCPUs (AMD EPYC).", "phono3py and FourPhonon, phonon Boltzmann transport with three-phonon scattering and randomly sampled four-phonon processes, after a fit of force constants to given forces (24 atoms, 243 three-phonon q-points): 12 min on 16 vCPUs (AMD EPYC).", "Together these used 6.7 vCPU-hours."]}}